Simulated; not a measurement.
{"formula": "AuCrS2", "space_group": "R3m", "property": "orbital make-up of the electronic states", "method": {"name": "r²SCAN, with Löwdin's projections of the states", "program": "our DFT code", "known_error": "In our tests on 61 crystals, our DFT code and VASP agreed within 0.05 eV on a centre and 1 point on a share nine times in ten, but another choice of orbitals often changes a share by 10 to 60% of itself, and typically moves a centre by 0.1 eV, or by 0.3 for an early metal's d and 0.7 for a metal's p."}, "notes": ["Our DFT code projects the states on free atoms' orbitals, made orthogonal by Löwdin's method, and our own script averages over energy, so counts and shares are approximate.", "A shell's centre is the mean energy of the middle 80% of its filled states, over all its element's atoms, and its marks are the means around their 10% and 90% points. Its count includes its share of the bonds, so a formally empty shell has one too.", "Energies are from the valence-band top, and states are counted down to −12 eV, or −17 for Cr 3d and S 3p. A shell may have gaps between its marks, so its centre is a mean and needn't be a level. Weight in a distant band can pull a mark far out, and the centre too.", "The shares of the highest filled and the lowest empty state are means over any states that are degenerate with them. Those within 0.3 eV can differ, since a flatter band nearby can outweigh that state.", "The rest of the states lies in shells that aren't named, such as most elements' outer s, or in no orbital, as between the atoms. Most metals' empty p shells aren't projected on, so their neighbours' counts and shares take in part of that weight.", "These states are calculated without spin–orbit coupling, which would split Au 5d.", "The remaining notes are on the crystal's structure and ground state.", "A real form can lie above another if it is made at high pressure or temperature. DFT can also misrank two forms, as r²SCAN puts rutile above anatase, and hcp Co above bcc.", "With spin–orbit coupling a gap in r²SCAN is usually too narrow, so it needn't be nearer the real one than the gap without.", "r²SCAN can choose the wrong magnetic order, or give one to a crystal that really has none."], "caution": "The crystal's structure or ground state is in some doubt; see the notes after the results.", "structure": {"cell": {"a": 3.523, "c": 20.224}, "sites": [["Au", "3a", 0, 0, 0], ["Cr", "3a", 0, 0, 0.1577], ["S", "3a", 0, 0, 0.4248], ["S", "3a", 0, 0, 0.886]], "relaxed_in": "r²SCAN", "starting_structure": "a guess, made by putting other elements into another crystal's structure, and relaxing or resizing it with learned potentials"}, "values": {"filled_shells": {"Au 5d": {"electrons_per_atom": 9.7, "centre_eV": -3.09, "lower_mark_eV": -5.0, "upper_mark_eV": -1.3}, "Cr 3d": {"electrons_per_atom": 4.7, "centre_eV": -2.3, "lower_mark_eV": -5.8, "upper_mark_eV": -0.8}, "S 3p": {"electrons_per_atom": 4.7, "centre_eV": -3.57, "lower_mark_eV": -5.9, "upper_mark_eV": -0.8}}, "shares_within_0.3_eV_of_the_valence_band_top_percent": {"S 3p": 64, "Cr 3d": 18, "Au 5d": 15, "the rest": 3}, "shares_within_0.3_eV_of_the_conduction_band_bottom_percent": {"Cr 3d": 54, "S 3p": 14, "Au 5d": 3, "the rest": 29}, "shares_of_the_highest_filled_state_percent": {"S 3p": 82, "Au 5d": 17, "the rest": 1}, "shares_of_the_lowest_empty_state_percent": {"Cr 3d": 57, "S 3p": 6, "Au 5d": 3, "the rest": 34}}, "ground_state": {"method": "r²SCAN", "program": "our DFT code", "energy_above_hull_meV_per_atom": 176, "magnetic_order": "antiferromagnetic"}, "notes_on_the_results": {"notes": ["The remaining notes are on the crystal's structure and ground state.", "The crystal lies 176 meV per atom above another structure of this formula, a measured one (COD 1510099) in space group R-3m.", "Without a U, the gap in r²SCAN of a compound with moments on an open d shell can be several times too narrow."]}, "run_times": {"this_property": ["Our DFT code, r²SCAN single point with density of states (8 atoms, 8×8×8 k-mesh, 18×18×18 k-mesh for the density of states, spin-polarised): 88 s on 16 vCPUs (AMD EPYC)."]}}